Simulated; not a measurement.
{"formula": "Mg2CdZn2Te5", "space_group": "I-4m2", "property": "point defect", "of": {"defect": "Li on Cd's site"}, "method": {"name": "r²SCAN+rVV10 supercell at one k-point, searched from several starting structures in PBEsol, corrected for its size, and set against HSE06's band edges", "program": "VASP 6.6.1, with our DFT code for the band edges and the permittivity, and pydefect 0.10.1 for the correction", "known_error": "Twenty-four acceptors' levels were 0.26 eV from measured ones on average, and mostly too deep, and localised holes were up to 0.8 eV too deep; formation energies were 0.5 eV off for Schottky and Frenkel pairs, nearly all in halides, and a like calculation of neutral oxygen vacancies was 0.8 eV off."}, "notes": ["Charges from +1 to −1 were calculated, in a supercell of 50 atoms whose images lie 9.9 Å apart. There, at one mean-value k-point, away from Γ, VASP relaxed eight defect structures with PBEsol, and then, with r²SCAN+rVV10, the best at each charge that the defect held. A relaxation stops, often at its first step in the second functional, once it is predicted to gain under 4 meV more in the first or 8 meV in the second, and that gain is counted. One that runs out of steps may have up to 50 meV left. The size correction (after Kumagai and Oba) uses a static permittivity of 8.8 to 9.2 by axis.", "The remaining notes are on the crystal's structure and ground state.", "The gap in r²SCAN+rVV10 is typically 20 to 30% too narrow, by our tests.", "With spin–orbit coupling a gap in r²SCAN+rVV10 is usually too narrow, so it needn't be nearer the real one than the gap without."], "caution": "Some of these results are doubtful; see the notes after them.", "values": {"host_band_gap_eV": 2.33, "stable_charges": [0, -1], "further_charges_may_be_stable": true, "transition_levels": [{"charges": "0/-1", "above_valence_band_eV": 0.22, "below_conduction_band_eV": 2.11}], "formation_energy_with_fermi_level_at_valence_band_top_eV": {"+1": 1.38, "0": 0.99, "-1": 1.21}, "formation_energy_with_fermi_level_in_mid_gap_eV": 0.05, "growth_for_these_energies": {"favours_the_defect": "most", "chemical_potentials_from_elements_at_0_K_eV": {"Li": -1.72, "Cd": -0.94}, "in_equilibrium_with": ["the phases into which the crystal would decompose, in its place", "solid MgTe from the Materials Project", "solid ZnTe from the Materials Project", "solid Li₂Te from the Materials Project", "solid MgTe₂ from the Materials Project"]}, "unpaired_electrons": {"0": 1, "-1": 0}}, "structure": {"cell": {"a": 4.446, "c": 31.845}, "sites": [["Mg", "4e", 0, 0, 0.1979], ["Cd", "2a", 0, 0, 0], ["Zn", "4e", 0, 0, 0.4005], ["Te", "2c", 0, 0.5, 0.25], ["Te", "4f", 0, 0.5, 0.0538], ["Te", "4f", 0, 0.5, 0.6456]], "relaxed_in": "r²SCAN+rVV10", "starting_structure": "a calculated one, made by putting other elements into a structure from the Materials Project or the Crystallography Open Database and relaxing it with the learned potential PET-OMat"}, "ground_state": {"method": "r²SCAN+rVV10", "program": "our DFT code", "energy_above_hull_meV_per_atom": 15, "magnetic_order": "none"}, "notes_on_the_results": {"notes": ["Aligned by the mean electrostatic potential, HSE06's valence-band top lies 0.26 eV below r²SCAN+rVV10's, and its conduction-band bottom 0.17 eV above r²SCAN+rVV10's, whose gap is 1.90 eV with the supercell's settings. These values leave out spin–orbit coupling, which narrows the ground state's gap by 0.26 eV. Unless it is said below, a deep level stays put while those edges move, so its depth changes by that edge's shift.", "At the level (0/−1) the hole is localised on a single Te (one with 1 Cd, 1 Li and 2 Zn neighbours). Its energy is taken from the orbital that it empties, in the distorted cell with that orbital filled, since r²SCAN would spread it out, and moves with the valence-band top from r²SCAN to HSE06. In our tests holes that spread this far over their neighbours came out 0.2 to 0.3 eV too deep in a cell of the usual size. It isn't known whether the defect can turn positive, since no starting structure put a second hole into the first one's distortion.", "At a charge of −1, it has 4 Te at 2.71 Å, where Cd had 4 Te at 2.81 Å. At a charge of 0 the defect has the localised hole. 39% of its orbital is on one Te, with 21% in all on two more Te, up to 4.4 Å away. The first Te's 2 bonds to Zn, of 2.63 Å, lengthen by 0.05 Å, its bond to Li, of 2.71 Å, lengthens by 0.22 Å, and its bond to Cd, of 2.79 Å, lengthens by 0.08 Å. The Te moves 0.19 Å relative to those neighbours.", "At a charge of +1 it or the atoms near it can rearrange, but the best such structure that was found misses being stable by 0.39 eV where it comes nearest: it has 4 Te at 2.59 to 2.78 Å, where Cd had 4 Te at 2.81 Å, and lies 0.5 Å off the site, and 2 Te atoms have moved 0.8 Å off their sites.", "These energies put the crystal 15 meV per atom above its competing phases of other formulas, which is within the functional's error, so it is taken as level with them, which narrows the chemical potentials' range or fixes them.", "The following capture's numbers are only for information, and aren't settled, since the carrier is loosely trapped, and in GaN such a one's emission came out 0.8 eV too low. At a charge of 0 the defect can capture an electron from the conduction-band bottom, which frees 2.11 eV. The atoms then move, by 3.3 amu^½ Å in mass-weighted distance, and give 0.23 eV to phonons, so the emission peaks at 1.88 eV. Of that relaxation, 0.06 eV is the correction for the cell's size, mostly for the ions' polarisation beyond it. The motion and its forces are only those within the cell. By the forces that set off that motion, the phonons' mean energy is 25 meV, and so the Huang–Rhys factor is 9.1. That makes the band 0.18 eV wide at half its height in the cold, and 0.27 eV at 300 K. The two states' parabolas cross 3.9 eV up, which is the classical barrier to capture without light. Any error in HSE06's gap passes into these energies.", "With the Fermi level less than 1.12 eV below the conduction-band bottom its energy is below zero, so it would form until it had pushed the Fermi level back.", "At a charge of 0 the hole is no deeper than so loose a carrier can come out too deep, so it may not be localised at all. Only the nearest neighbours are listed, so longer bonds may be left out."]}, "run_times": {"this_property": ["Our DFT code, r²SCAN single point, 2 runs (10 atoms): 8 s (25 k-points) and 16 s (144 k-points) on 4 vCPUs (AMD EPYC).", "Our DFT code, r²SCAN single point with band energies, 5 runs (10 atoms): from 8 s (25 k-points, bands at 6 k-points) to 22 s (25 k-points, bands at 49 k-points) on 4 vCPUs (AMD EPYC), summing to 61 s.", "Our DFT code, HSE06 single point with band energies (10 atoms, 25 k-points, bands at 1 k-point): 42 s on 16 vCPUs (AMD EPYC).", "Our DFT code, r²SCAN DFPT Γ-point phonons, permittivity and Born charges with their ground state (10 atoms, 49 k-points, 200-point k-mesh for the density and further k-points of its own for the field's response): 72 s on 16 vCPUs (AMD EPYC).", "pydefect, finite-size charge corrections, 13 runs: 2 to 4 s each on 4 vCPUs (AMD EPYC), summing to 30 s.", "Its runs, timed or not, include those on the perfect crystal, and any on an element, but not those behind its hull of competing phases."]}}